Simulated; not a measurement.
{"formula": "C14H12BrNO", "space_group": "P2_1", "property": "refractive index and optical absorption", "method": {"name": "r²SCAN+rVV10 by independent particles, moved to HSE06's gap, without excitons, local fields, phonons or spin–orbit coupling", "program": "dft", "known_error": "In our tests on three crystals of molecules or rare-gas atoms the refractive index was 6 to 9% too high, partly because their relaxed cells are denser than the measured ones."}, "notes": ["Local fields, which are strong in a molecule or a molecular ion, would lower the index most along its bonds, and can halve the birefringence, though they hardly changed a carbonate's.", "The onsets rest on HSE06's gap, which is too narrow in such crystals, and leave out excitons, which lower a real edge and so take back much of that error, or reverse it. In our two tests, that gap lay 0.3 and 0.4 eV above the measured edge of absorption.", "Coordinates of k are in the reciprocal axes of the conventional cell.", "The remaining notes are on the crystal's structure and ground state.", "In a crystal of molecules, the gap in r²SCAN+rVV10 was typically 35 to 45% narrower than by G₀W₀ in our tests."], "values": {"refractive_index_at_long_wavelengths": 1.88, "electronic_permittivity": 3.55, "refractive_index_at_589_nm": 1.97, "refractive_index_at_589_nm_by_polarisation": {"along b": 1.68, "at 21° from a": 1.88, "at 35° from c": 2.29}, "birefringence_at_long_wavelengths": 0.496, "birefringence_at_589_nm": 0.611, "abbe_number": 13, "onset_of_direct_absorption_at_1_per_μm_eV": 3.87, "onset_above_band_gap_eV": 0.1, "onset_of_direct_absorption_at_10_per_μm_eV": 3.95, "direct_absorption_at_589_nm_per_μm": 0, "efficiency_of_an_ideal_solar_cell_0.5_μm_thick_by_direct_absorption_percent": 0.1}, "structure": {"cell": {"a": 6.554, "b": 7.588, "c": 11.722, "beta": 104.4}, "sites": [["C", "2a", -0.0094, 0, 0.0701], ["C", "2a", 0.0045, 0.3017, 0.4566], ["C", "2a", 0.0335, 0.4224, 0.2704], ["C", "2a", 0.0852, 0.834, 0.6622], ["C", "2a", 0.2101, 0.358, 0.507], ["C", "2a", 0.2377, 0.4804, 0.3182], ["C", "2a", 0.305, 0.7754, 0.7197], ["C", "2a", 0.2959, 0.9535, 0.2808], ["C", "2a", 0.3245, 0.4479, 0.4371], ["C", "2a", 0.3192, 0.8827, 0.1749], ["C", "2a", 0.3269, 0.276, 0.7296], ["C", "2a", 0.3475, 0.3474, 0.6235], ["C", "2a", 0.4621, 0.9328, 0.3803], ["C", "2a", 0.4926, 0.2932, 0.8282], ["H", "2a", 0.0402, 0.9468, 0.822], ["H", "2a", 0.0384, 0.1361, 0.0931], ["H", "2a", 0.0855, 0.7336, 0.4904], ["H", "2a", 0.1008, 0.4496, 0.8706], ["H", "2a", 0.106, 0.4946, 0.0198], ["H", "2a", 0.1548, 0.024, 0.2859], ["H", "2a", 0.1849, 0.2069, 0.7351], ["H", "2a", 0.3051, 0.651, 0.7671], ["H", "2a", 0.3258, 0.5491, 0.265], ["H", "2a", 0.3863, 0.8718, 0.7844], ["H", "2a", 0.3964, 0.7545, 0.655], ["H", "2a", 0.3694, 0.0633, 0.5194], ["O", "2a", 0.1694, 0.8915, 0.0727], ["N", "2a", 0.479, 0.9912, 0.4931], ["Br", "2a", 0.469, 0.186, 0.9705]], "relaxed_in": "r²SCAN+rVV10", "starting_structure": "a measured one from the Crystallography Open Database"}, "ground_state": {"method": "r²SCAN+rVV10", "program": "dft", "energy_above_hull_meV_per_atom": 219, "magnetic_order": "none"}, "notes_on_the_results": {"notes": ["Every transition is moved up by 0.68 eV, which makes the least direct gap 3.83 eV, as in HSE06. The band gap in HSE06 is 3.77 eV, and without phonons nothing is absorbed between the two.", "The transition across r²SCAN+rVV10's least direct gap, at the zone-boundary point k = (0.5, 0, −0.5), is forbidden or nearly so: its Kane energy 2|p|²/m is under 0.01 eV. The first transition at that point whose mean Kane energy is 1 eV or more lies 0.19 eV higher.", "Some polarisation reaches 1 per μm at 3.85 eV, and at 3.95 eV all of them do, a spread of 0.11 eV. The first polarisation lies at 49° from a and the last along b, 90° apart.", "Up to 11 eV, the mean ε₂, smoothed by 0.1 eV, has 7 peaks, of which the lowest in energy and the most prominent are 8.8 at 4.1 eV, 6.1 at 4.9 eV, 2.2 at 5.5 eV and 2.7 at 7.0 eV.", "The remaining notes are on the crystal's structure and ground state.", "Its volume ends 5% smaller than in the measured structure from which it began. The calculation leaves out thermal and zero-point expansion."]}, "run_times": {"this_property": ["HSE06 single point with band energies (58 atoms, 12 k-points, bands at 6 k-points): 50 s on 16 vCPUs (Intel Xeon).", "r²SCAN+rVV10 single point with independent-particle optics (58 atoms, 36 k-points, 224 bands, k·p interpolation between the k-points): 90 s on 16 vCPUs (Intel Xeon).", "r²SCAN+rVV10 single point with independent-particle optics (58 atoms, 36 k-points, 1 k-point for the optics, 81 empty bands): 64 s on 16 vCPUs (Intel Xeon).", "Together these used 54 vCPU-minutes."]}}